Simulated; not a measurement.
{"formula": "ZnFe2O4", "space_group": "Fd-3m", "property": "the thermal expansion, the Grüneisen parameter, and the volume and bulk modulus when warm", "method": {"name": "quasi-harmonic phonons, starting from the crystal as relaxed in r²SCAN+U (U = 2.5 eV on Fe)", "program": "The DFT code; the learned potential PET-OMat", "settings": {"functional": "PBEsol", "axes": false}, "run_in": "PBEsol", "in_general": "Phonons at a few wavevectors are calculated with the crystal pulled and pushed, after relaxing it in the chosen functional. Grüneisen's relation gives the expansion, at the volume of 0 K. Further anharmonicity and magnetic disorder are left out. For 50 simple crystals at 300 K, PBEsol and r²SCAN were typically 5–10% off measurement, and one time in ten a quarter off (Adachi, 2009; Corruccini and Gniewek, 1961; others). The DFT code gives the forces and stresses. Our own scripts take the compliance and the phonons by finite differences, and sum over the modes. Learned potentials, on structures that they relaxed, usually guide the choice of wavevectors and swelling."}, "values": {"mean_linear_thermal_expansion_at_300_K_by_PBEsol_in_10⁻⁶/K": null, "mean_linear_thermal_expansion_from_300_to_1000_K_by_PBEsol_in_10⁻⁶/K": null, "mean_Grüneisen_parameter_at_300_K_by_PBEsol": null, "thermal_pressure_coefficient_at_300_K_by_PBEsol_in_MPa/K": null, "Reuss_bulk_modulus_at_300_K_by_PBEsol_in_GPa": null, "heat_capacity_at_constant_pressure_at_300_K_by_PBEsol_in_J/(K·mol_of_atoms)": null, "volume_at_300_K_with_vibrations_by_PBEsol_in_Å³_per_atom": null, "mean_linear_thermal_expansion_at_300_K_in_the_full_quasi-harmonic_approximation_by_PBEsol_in_10⁻⁶/K": null, "share_of_the_positive_part_of_the_expansion_at_300_K_that_modes_with_a_negative_Grüneisen_parameter_cancel_by_PBEsol_in_%": null}, "structure": {"origin_choice": 2, "cell": {"a": 8.449}, "sites": [["Zn", "8a", 0.125, 0.125, 0.125], ["Fe", "16d", 0.5, 0.5, 0.5], ["O", "32e", 0.26, 0.26, 0.26]], "relaxed_in": "r²SCAN+U (U = 2.5 eV on Fe)", "starting_structure": "a measured one from the Crystallography Open Database"}, "notes_on_the_results": {"notes": ["Thermal expansion, quasi-harmonic to first order, in the DFT code with PBEsol, after relaxing the crystal again in that method, to 10.46 Å³ per atom. There it has lost its gap, so it is in another electronic state. Its largest moment there is 3.46 μB, where r²SCAN+U gave 4.01. The expansion isn't settled, since in at least one of its runs a moment ended 0.3 μB from its value in the relaxed crystal, because either the moments are delicate or that run settled in another magnetic state."]}, "run_times": {"this_calculation": ["PBEsol single point, 20 runs (28 atoms, spin-polarised): from 48 s (36 k-points) to 6.2 min (150 k-points) on 4 vCPUs (Intel Xeon), summing to 70 min.", "PBEsol single point, 2 runs (28 atoms, spin-polarised): 93 s (150 k-points) and 2.2 min (294 k-points) on 16 vCPUs (Intel Xeon).", "PBEsol relaxation (28 atoms, 150 k-points, spin-polarised, 7 steps): 7.9 min on 16 vCPUs (Intel Xeon).", "The learned potential PET-OMat, relaxation, and quasi-harmonic phonons in supercells (14-atom unit cell): 83 s on 4 vCPUs (AMD EPYC).", "Together these used 7.9 vCPU-hours."]}}